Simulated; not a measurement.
{"formula": "SrSi7N10", "space_group": "Pc", "property": "effective masses", "method": {"name": "r²SCAN without spin–orbit coupling or phonons, as the bare bands' conductivity masses, averaged over each edge's carriers at 300 K", "program": "The DFT code and BoltzTraP2 26.3.1", "known_error": "In our tests against HSE06 with spin–orbit coupling, r²SCAN's mean masses were 8% off for the electrons of 12 semiconductors and 13% off for the holes of nine, which were mostly too light."}, "notes": ["A carrier's mass is the harmonic mean over directions.", "The distance to the next band is the least at one k-point, among the states within 0.1 eV of the edge.", "Coordinates of k are in the reciprocal axes of the conventional cell.", "The remaining notes are on the crystal's structure and ground state.", "The gap in r²SCAN is typically 20 to 30% too narrow, by our tests."], "structure": {"cell": {"a": 6.835, "b": 6.729, "c": 9.61, "beta": 106.11}, "sites": [["Sr", "2a", 0.005, 0.0507, 0.0054], ["Si", "2a", 0.1015, 0.3761, 0.3556], ["Si", "2a", 0.2852, 0.3654, 0.6721], ["Si", "2a", 0.4121, 0.0258, 0.3372], ["Si", "2a", 0.467, 0.3708, 0.9773], ["Si", "2a", 0.5972, 0.0267, 0.649], ["Si", "2a", 0.6548, 0.3805, 0.2811], ["Si", "2a", 0.8419, 0.395, 0.5913], ["N", "2a", 0.0635, 0.3821, 0.532], ["N", "2a", 0.2037, 0.156, 0.3335], ["N", "2a", 0.2471, 0.416, 0.8405], ["N", "2a", 0.3827, 0.1317, 0.6879], ["N", "2a", 0.4524, 0.4619, 0.1411], ["N", "2a", 0.5043, 0.1175, 0.9931], ["N", "2a", 0.6319, 0.1298, 0.3006], ["N", "2a", 0.6644, 0.4986, 0.4406], ["N", "2a", 0.7952, 0.1659, 0.6437], ["N", "2a", 0.872, 0.422, 0.2263]], "relaxed_in": "r²SCAN", "starting_structure": "a calculated one from the Materials Project"}, "values": {"electron_mass_mₑ": 0.49, "electron_masses_by_direction_mₑ": {"along b": 0.45, "at 26° from a": 0.47, "at 26° from the normal to the ab plane": 0.55}, "electron_density_of_states_mass_mₑ": 0.48, "effective_density_of_conduction_states_at_300_K_per_cm3": 8.2e+18, "conduction_bottom_at": "Γ", "distance_to_the_next_conduction_band_eV": 0.25, "hole_mass_mₑ": 2.6, "hole_masses_by_direction_mₑ": {"at 7° from the normal to the bc plane": 1.6, "along b": 2.3, "at 7° from c": 11}, "hole_density_of_states_mass_mₑ": 3.3, "effective_density_of_valence_states_at_300_K_per_cm3": 1.5e+20, "valence_top_at": "zone-boundary point k = (0.5, 0.5, 0)", "distance_to_the_next_valence_band_eV": 0.0}, "ground_state": {"method": "r²SCAN", "program": "dft", "energy_above_hull_meV_per_atom": 16, "magnetic_order": "none"}, "run_times": {"this_property": ["r²SCAN single point with band energies, 6 runs (36 atoms, 24 k-points): from 22 s (bands at 42 k-points) to 87 s (bands at 258 k-points) on 16 vCPUs (AMD EPYC), summing to 5.5 min.", "BoltzTraP2, band interpolation and Boltzmann transport (36 atoms, 6 bands, 593 irreducible k-points): 19 s on 4 vCPUs (AMD EPYC).", "Together these used 88 vCPU-minutes."]}}